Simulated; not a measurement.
{"material": "amorphous SiO₂/largely crystalline HfO₂ with an oxide layer of 50% Ba and 50% Po", "family": "dipole layers between amorphous silica and largely crystalline hafnia", "design": {"dopant": "Ba", "codopant": "Po", "share": 50}, "added_cations_1e14_per_cm2": {"Ba": 3.63, "Po": 3.63}, "method": "Learned potentials made this structure. NEP89 quenched the two films, and PET-MAD relaxed them, and then, with every mass set to 25 u, melted the middle of the stack at 5000 K, held it at 3200 K for 4.5 ps, cooled it to 1400 K in 9 ps and then to 100 K, and relaxed it. r²SCAN at 500 eV (PAW, Γ point, dipole correction) then relaxed it for up to 12 steps, towards 0.12 eV/Å. Atoms tagged 0 stayed where the potentials put them, and those tagged 2 moved as one body. The undoped stacks' and crystalline oxides' values were calculated beforehand in the DFT code, with the same PAW files. A threshold shift is the vacuum step of a blank, which is the same stack with a layer of HfO₂, less this stack's.", "check_against_measurements": "This method missed its check: for six elements, differences between mean shifts were 0.32 V off, where 0.25 was allowed and predicting no change gives 0.44. That supports a large change's direction, and not its size. The other quantities are unchecked. No measured shift was compared for Ba. No measured shift was compared for Po.", "limits": "There is no silicon channel, gate metal or fixed charge, and the layer was put at the interface by hand. The potentials have no explicit long-range electrostatics. PET-MAD's energies favour large dipoles more than r²SCAN's do, so it probably exaggerates differences between layers. The slab's free faces can set its gap. The melt's height is fixed by an assumed volume for each oxide, which the added thickness mostly repeats.", "note": "This is one small glass. Its step scatters from glass to glass by 0.6 to 1.2 V, depending on the layer, so only the mean of many is a prediction. A state's shares are as the DFT code divides it among the atoms, and another division would give other shares.", "zero_of_the_shifts": "The blank only adds HfO₂ to HfO₂, which should shift nothing, yet its vacuum step lies 0.26 ± 0.05 V from that of the stack with no layer, for an unknown cause. So the zero of these shifts is unsure by about that much, and those from the blank were mostly more negative than the measured ones.", "threshold_shift_of_all_cells_V": {"mean": -1.152, "standard_error": 0.073, "cells": 127, "mean_from_the_stack_with_no_layer": -0.888}, "r2SCAN": {"vacuum_step_hafnia_less_silica_eV": -0.244, "slab_gap_eV": 2.894, "highest_filled_state_shares": {"O": 0.95, "Si": 0.0, "Hf": 0.05, "Ba": 0.0, "Po": 0.0}, "lowest_empty_state_shares": {"O": 0.48, "Si": 0.03, "Hf": 0.0, "Ba": 0.01, "Po": 0.48}, "threshold_shift_V": -1.173, "largest_force_left_eV_per_angstrom": 0.718, "dopants": {"Ba": {"effective_coordination_number": 5.84, "oxygen_bond_angstrom": 2.735, "share_of_its_oxygens_on_Si": 0.58, "share_of_its_oxygens_on_Hf": 0.42}, "Po": {"effective_coordination_number": 3.83, "oxygen_bond_angstrom": 2.1, "share_of_its_oxygens_on_Si": 0.67, "share_of_its_oxygens_on_Hf": 0.2}}, "Si_O_Si_bridges": 41, "oxygens_on_one_Si": 15, "O_O_bonds": 0}, "structure_from_the_learned_potentials": {"cell_angstrom": [10.5, 10.5, 30.0], "elements": "O O O O O O Si O O O O O Si Si O O Si O O Si O O Si Si O O O Si O Si Si O O O O O Si O O O Si O O Si Si Si O Si Si Si Si Si O O Si Si O O O O O Si O O Si O O O O O O O Hf O Hf Hf O Hf Hf Hf O Hf O O O O O O O Hf Hf O Hf Hf O O O O Hf O O O Hf O O O O Hf O O O O O Hf O O O Hf Hf Hf O Hf O O O Hf Hf O O O O O O O O O O Hf Hf O O O Hf O Ba O O Po O Ba O O O Po Po Ba Ba O O O O O O Po", "tags": "11011101000011110100001111110101011001101010001011111001111110011000000121112121222212212121211121221121211211122111211112222122112212222121112211111111111111111111", "positions_angstrom": [[1.014, 3.751, 12.073], [3.167, 9.211, 14.086], [5.738, 10.232, 6.418], [6.753, 10.477, 15.402], [1.309, 7.733, 15.685], [3.696, 4.03, 12.37], [6.43, 6.566, 7.647], [2.032, 5.484, 13.891], [1.25, 0.537, 7.532], [0.655, 1.933, 5.411], [3.642, 8.702, 6.857], [6.142, 5.999, 9.168], [6.764, 0.869, 16.775], [4.649, 5.982, 9.8], [10.072, 1.3, 9.26], [7.508, 9.442, 13.235], [0.728, 7.141, 8.048], [2.186, 2.026, 9.631], [9.621, 7.134, 5.501], [8.644, 1.46, 8.386], [10.139, 5.967, 7.805], [3.02, 0.403, 5.738], [5.268, 4.68, 12.299], [7.129, 0.375, 13.883], [5.155, 8.231, 12.796], [7.183, 1.268, 11.296], [0.025, 7.937, 11.928], [9.813, 1.279, 14.79], [0.461, 9.756, 5.306], [6.639, 8.623, 12.128], [0.999, 1.764, 8.568], [3.89, 4.602, 9.388], [2.16, 6.698, 7.395], [1.001, 7.537, 9.585], [9.034, 3.076, 11.57], [4.944, 6.432, 6.932], [1.363, 0.512, 5.915], [7.807, 2.616, 9.259], [6.58, 2.456, 16.369], [7.773, 0.113, 8.16], [5.598, 0.641, 11.521], [8.379, 9.39, 5.989], [9.763, 4.221, 13.967], [7.14, 9.61, 7.046], [4.124, 10.233, 6.796], [3.674, 7.267, 7.567], [4.937, 1.889, 10.558], [10.28, 2.947, 6.396], [1.396, 7.465, 11.137], [9.193, 7.063, 12.42], [3.744, 9.117, 12.602], [9.927, 4.16, 12.351], [2.039, 5.999, 11.366], [0.056, 8.493, 7.452], [9.87, 8.713, 5.999], [7.566, 2.758, 10.906], [6.158, 9.636, 10.971], [8.45, 1.329, 13.885], [6.468, 3.848, 11.507], [9.182, 7.018, 14.029], [7.733, 7.472, 11.76], [9.252, 5.818, 6.449], [8.962, 2.128, 6.934], [2.53, 8.522, 11.624], [2.248, 4.784, 12.412], [9.746, 4.379, 5.805], [3.961, 7.389, 9.162], [6.796, 8.162, 7.71], [7.65, 5.815, 6.854], [4.055, 0.388, 8.289], [0.745, 3.134, 7.711], [3.985, 0.034, 11.836], [5.144, 6.636, 23.164], [9.946, 7.141, 18.757], [5.298, 0.38, 19.517], [8.651, 5.591, 19.155], [5.143, 2.752, 24.637], [6.715, 7.941, 20.525], [3.393, 4.048, 24.267], [1.442, 0.379, 19.216], [1.644, 2.753, 24.64], [6.895, 9.299, 24.265], [10.394, 0.269, 22.879], [6.894, 2.798, 22.683], [10.064, 9.881, 20.058], [5.146, 8.004, 24.635], [5.143, 10.444, 24.689], [10.178, 4.266, 18.741], [3.392, 2.797, 22.682], [0.328, 2.982, 17.328], [3.394, 9.298, 24.265], [8.626, 7.044, 20.958], [6.891, 4.048, 24.267], [10.492, 3.192, 20.608], [9.96, 10.159, 15.245], [1.759, 4.034, 20.539], [3.394, 0.27, 22.875], [6.866, 1.758, 19.201], [8.642, 6.634, 23.165], [10.397, 8.049, 22.679], [0.715, 9.61, 17.67], [8.64, 1.754, 21.084], [10.394, 9.296, 24.266], [1.509, 1.539, 20.998], [3.395, 5.521, 22.878], [8.131, 0.334, 17.456], [5.188, 1.637, 21.094], [1.643, 6.634, 23.163], [3.393, 1.099, 19.307], [4.938, 6.008, 11.394], [5.782, 0.959, 13.196], [8.644, 8.003, 24.636], [8.643, 10.445, 24.694], [6.93, 3.173, 20.616], [5.108, 4.142, 20.673], [4.843, 9.096, 20.26], [10.395, 2.796, 22.685], [8.606, 0.603, 19.427], [0.078, 7.987, 20.428], [3.394, 2.932, 20.44], [1.417, 4.256, 16.24], [5.145, 1.385, 23.164], [3.395, 8.047, 22.68], [1.643, 5.194, 24.69], [5.143, 5.194, 24.692], [5.151, 5.265, 18.896], [1.644, 1.384, 23.167], [8.645, 2.754, 24.64], [3.817, 6.767, 18.684], [8.715, 4.323, 20.815], [8.64, 5.194, 24.693], [6.892, 5.52, 22.877], [1.615, 6.795, 21.057], [6.897, 8.049, 22.68], [1.643, 8.003, 24.634], [6.896, 0.272, 22.877], [1.645, 10.444, 24.692], [3.366, 7.669, 20.391], [10.393, 4.048, 24.269], [9.534, 2.288, 16.032], [5.163, 6.691, 21.023], [6.934, 6.905, 18.848], [8.646, 1.386, 23.168], [10.391, 5.521, 22.879], [3.799, 2.625, 16.355], [0.717, 1.508, 14.066], [1.972, 9.066, 19.962], [4.127, 2.463, 8.872], [8.579, 5.39, 16.769], [3.998, 6.893, 15.248], [5.553, 5.133, 16.656], [3.845, 3.767, 18.564], [1.709, 1.553, 17.343], [0.309, 5.704, 15.155], [1.446, 9.767, 15.813], [1.217, 0.753, 11.831], [8.711, 8.317, 16.702], [7.011, 4.364, 18.923], [5.363, 0.442, 17.47], [9.551, 5.61, 11.75], [7.203, 9.738, 19.846], [5.641, 5.039, 13.821], [10.312, 1.784, 19.026], [7.154, 4.369, 15.659]]}, "structure_after_r2SCAN": {"cell_angstrom": [10.5, 10.5, 30.0], "elements": "O O O O O O Si O O O O O Si Si O O Si O O Si O O Si Si O O O Si O Si Si O O O O O Si O O O Si O O Si Si Si O Si Si Si Si Si O O Si Si O O O O O Si O O Si O O O O O O O Hf O Hf Hf O Hf Hf Hf O Hf O O O O O O O Hf Hf O Hf Hf O O O O Hf O O O Hf O O O O Hf O O O O O Hf O O O Hf Hf Hf O Hf O O O Hf Hf O O O O O O O O O O Hf Hf O O O Hf O Ba O O Po O Ba O O O Po Po Ba Ba O O O O O O Po", "tags": "11011101000011110100001111110101011001101010001011111001111110011000000121112121222212212121211121221121211211122111211112222122112212222121112211111111111111111111", "positions_angstrom": [[0.618, 3.19, 11.94], [3.067, 7.984, 14.478], [5.738, 10.232, 6.418], [6.761, 10.007, 15.372], [0.772, 7.043, 15.761], [3.311, 3.641, 12.098], [6.43, 6.566, 7.647], [1.59, 4.924, 13.731], [1.25, 0.537, 7.532], [0.655, 1.933, 5.411], [3.642, 8.702, 6.857], [6.142, 5.999, 9.168], [6.8, 0.269, 16.816], [4.596, 5.845, 9.696], [10.059, 1.311, 9.249], [7.436, 8.937, 13.206], [0.728, 7.141, 8.048], [2.149, 2.019, 9.643], [9.621, 7.134, 5.501], [8.644, 1.46, 8.386], [10.139, 5.967, 7.805], [3.02, 0.403, 5.738], [4.868, 4.317, 12.193], [7.184, -0.12, 13.871], [5.122, 7.55, 13.004], [6.406, 0.948, 10.682], [-0.207, 7.352, 11.916], [9.865, 0.655, 14.772], [0.461, 9.756, 5.306], [6.46, 8.082, 12.224], [0.999, 1.764, 8.568], [3.924, 4.477, 9.138], [2.16, 6.698, 7.395], [0.992, 7.47, 9.623], [8.454, 2.512, 11.738], [4.944, 6.432, 6.932], [1.363, 0.512, 5.915], [7.726, 2.545, 9.225], [6.623, 1.875, 16.492], [7.773, 0.113, 8.16], [5.239, 0.103, 11.716], [8.379, 9.39, 5.989], [9.435, 3.566, 13.947], [7.14, 9.61, 7.046], [4.124, 10.233, 6.796], [3.674, 7.267, 7.567], [4.006, 1.024, 11.044], [10.28, 2.947, 6.396], [1.22, 7.044, 11.166], [8.966, 6.484, 12.396], [3.634, 8.269, 13.013], [9.537, 3.553, 12.335], [1.641, 5.494, 11.173], [0.056, 8.493, 7.452], [9.87, 8.713, 5.999], [7.15, 2.388, 10.774], [5.848, 9.137, 11.158], [8.544, 0.748, 13.815], [5.912, 3.41, 11.207], [8.954, 6.38, 14.006], [7.535, 6.963, 11.748], [9.252, 5.818, 6.449], [8.962, 2.128, 6.934], [2.398, 7.908, 11.9], [1.82, 4.294, 12.24], [9.746, 4.379, 5.805], [3.961, 7.389, 9.162], [6.796, 8.162, 7.71], [7.65, 5.815, 6.854], [4.055, 0.388, 8.289], [0.745, 3.134, 7.711], [3.893, -0.67, 12.638], [5.093, 5.882, 23.216], [9.883, 6.445, 18.827], [5.288, -0.349, 19.541], [8.594, 4.888, 19.275], [5.092, 1.998, 24.69], [6.668, 7.256, 20.589], [3.343, 3.294, 24.32], [1.416, -0.299, 19.228], [1.593, 1.999, 24.692], [6.844, 8.545, 24.317], [10.343, -0.485, 22.931], [6.843, 2.044, 22.735], [10.043, 9.177, 20.081], [5.096, 7.25, 24.687], [5.093, 9.69, 24.742], [10.1, 3.586, 18.798], [3.341, 2.043, 22.735], [0.321, 2.371, 17.352], [3.343, 8.544, 24.317], [8.577, 6.313, 21.013], [6.841, 3.294, 24.319], [10.445, 2.464, 20.673], [9.865, 9.548, 15.264], [1.709, 3.294, 20.621], [3.343, -0.484, 22.928], [6.836, 1.05, 19.24], [8.591, 5.88, 23.217], [10.346, 7.295, 22.731], [0.708, 8.952, 17.67], [8.596, 1.017, 21.134], [10.343, 8.542, 24.318], [1.488, 0.798, 21.026], [3.344, 4.767, 22.93], [8.161, -0.297, 17.463], [5.148, 0.873, 21.135], [1.593, 5.88, 23.215], [3.39, 0.392, 19.285], [4.686, 5.695, 11.315], [5.976, 0.664, 13.131], [8.594, 7.249, 24.688], [8.593, 9.691, 24.746], [6.894, 2.432, 20.693], [5.064, 3.391, 20.814], [4.826, 8.381, 20.331], [10.344, 2.042, 22.737], [8.598, -0.098, 19.451], [0.031, 7.285, 20.496], [3.348, 2.186, 20.523], [1.31, 3.78, 16.281], [5.094, 0.631, 23.217], [3.344, 7.294, 22.733], [1.593, 4.44, 24.742], [5.093, 4.44, 24.744], [5.116, 4.598, 19.116], [1.593, 0.63, 23.219], [8.594, 2.0, 24.692], [3.727, 6.078, 18.723], [8.671, 3.598, 20.906], [8.589, 4.44, 24.746], [6.842, 4.766, 22.93], [1.569, 6.092, 21.097], [6.847, 7.295, 22.732], [1.593, 7.249, 24.686], [6.846, -0.482, 22.929], [1.594, 9.69, 24.745], [3.298, 6.988, 20.456], [10.342, 3.294, 24.321], [9.588, 1.683, 16.002], [5.112, 5.942, 21.016], [6.87, 6.202, 18.922], [8.595, 0.632, 23.22], [10.341, 4.767, 22.932], [3.842, 1.828, 16.597], [0.796, 0.809, 14.081], [1.933, 8.359, 19.955], [4.208, 2.186, 9.395], [8.465, 4.724, 16.731], [3.377, 5.772, 15.9], [5.438, 4.43, 16.778], [3.796, 3.121, 18.696], [1.664, 0.931, 17.388], [-0.034, 5.039, 15.107], [1.284, 9.018, 15.768], [1.561, 0.366, 11.791], [8.638, 7.67, 16.849], [6.945, 3.676, 19.035], [5.412, -0.257, 17.483], [9.215, 5.01, 11.729], [7.19, 9.004, 19.805], [5.291, 4.408, 13.716], [10.276, 1.108, 19.048], [6.978, 3.764, 15.691]]}, "run_times": ["melt and quench of 2 cells with the learned potential PET-MAD, 64 runs (164 atoms): 2,503 to 6,316 s each on 4 vCPUs (AMD EPYC, Intel Xeon).", "r²SCAN relaxation, 127 runs (164 atoms): 469 to 2,619 s each on 16 vCPUs (AMD EPYC, Intel Xeon).", "HSE06 single point, 4 runs (164 atoms): 750 to 1,124 s each on 16 vCPUs (AMD EPYC, Intel Xeon)."]}